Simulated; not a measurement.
{"formula": "FrRbSnO3", "space_group": "C2/c", "property": "relaxed structure and formation energy", "method": {"name": "r²SCAN", "program": "dft", "known_error": "On oxides and halides in our tests, it missed measured formation enthalpies by 0.07 eV per atom and volumes by 1% on average."}, "notes": ["A learned potential took the relaxation's first steps, and DFT finished it. No distortion of lower symmetry was looked for, except any that an order of spins or orbitals brings, so the crystal may be unstable against one.", "The values with spin–orbit coupling rest on a further run, with no atom moved. All the others leave it out.", "The hull is built from a list of measured and predicted phases of these elements, in the same method. Most of those were relaxed by a learned potential and then loosely by DFT, which in a few left the potential's cell as it was.", "A label such as O1 counts that element's sites, in the structure's order.", "Our list of phases has no other structure of this formula, so none was compared.", "Nearly all the compounds of Fr from which the hull is built are copies of like elements' compounds, so a missing competing phase is likelier than usual.", "Francium has no stable isotope, so this crystal is radioactive.", "The gap of an oxide of Zn, Cd, In or tetravalent Sn in r²SCAN is often half the real one."], "structure": {"cell": {"a": 6.684, "b": 13.054, "c": 5.913, "beta": 98.31}, "sites": [["Fr", "4e", 0, 0.2515, 0.25], ["Rb", "4e", 0, 0.5884, 0.25], ["Sn", "4e", 0, 0.9517, 0.25], ["O", "4e", 0, 0.8026, 0.25], ["O", "8f", 0.1913, 0.027, 0.4944]], "relaxed_in": "r²SCAN", "before_relaxation": {"source": "a guess, made by putting other elements into another crystal's structure, with its cell estimated from like compounds, by learned potentials and a fit to DFT's volumes", "space_group": "C2/c", "cell": {"a": 6.73, "b": 13.202, "c": 5.911, "beta": 98.74}, "sites": [["Fr", "4e", 0, 0.2479, 0.25], ["Rb", "4e", 0, 0.5893, 0.25], ["Sn", "4e", 0, 0.9505, 0.25], ["O", "4e", 0, 0.8012, 0.25], ["O", "8f", 0.191, 0.03, 0.4924]]}}, "values": {"formation_energy_eV_per_atom": -1.715, "energy_above_hull_meV_per_atom": 2, "band_gap_eV": 2.49, "gap_is_direct": false, "least_direct_gap_eV": 2.53, "density_g_per_cm3": 6.18, "volume_Å3_per_atom": 21.27, "magnetic_order": "none", "formation_energy_with_spin_orbit_eV_per_atom": -1.713, "band_gap_with_spin_orbit_eV": 2.46, "least_direct_gap_with_spin_orbit_eV": 2.5, "dimensions_of_bonding": 3, "is_polar": false, "nearest_neighbours_Å": {"Sn–O": 1.95, "Rb–O": 2.8, "Fr–O": 3.04}, "neighbours": {"Fr": "8 O (2 at 3.04 and 6 at 3.41 to 3.74 Å, the nearest two 153° apart) and 2 Rb at 3.62 Å [2 more O at 4.21 Å]", "Rb": "5 O (3 at 2.80 and 2 at 2.81 Å)", "Sn": "5 O (1 at 1.95, 2 at 2.04 and 2 at 2.13 Å) [SnO₅ trigonal bipyramid]", "O1": "1 Sn at 1.95 Å, 1 Rb at 2.80 Å and 4 Fr (2 at 3.04 and 2 at 3.41 Å)", "O2": "2 Sn at 2.04 and 2.13 Å (101° apart), 2 Rb at 2.80 and 2.81 Å and 2 Fr at 3.43 and 3.74 Å"}, "shortest_distances_of_other_pairs_Å": {"Sn–Sn": 3.21, "Rb–Rb": 3.75, "Rb–Sn": 3.79, "Fr–Sn": 3.91}, "lowest_mixture_of_other_formulas": [{"formula": "Fr2SnO3", "space_group": "Cmcm", "share_of_atoms": 0.5, "formation_energy_eV_per_atom": -1.678, "structure_is_by_analogy": true}, {"formula": "Rb2SnO3", "space_group": "Cmc2_1", "share_of_atoms": 0.5, "formation_energy_eV_per_atom": -1.756, "structure_is_from": "the Materials Project"}], "energy_above_that_mixture_meV_per_atom": 2}, "notes_on_the_results": {"notes": ["Through its 5 O, Sn shares edges with 2 Sn. That count leaves out Fr and Rb.", "The formation energy is relative to bcc Fr (a calculated form, as the solid has never been made), bcc Rb, grey Sn and O₂ molecules.", "The relaxed crystal is itself among the listed phases, one built by analogy with a form of CsRbSnO₃.", "No moments survive from a start with parallel spins.", "The band gap is indirect, from the zone-boundary point k = (0, 1, 0) to Γ. The least direct gap lies at Γ. Here k is in the reciprocal axes of the conventional cell."]}, "run_times": {"relaxation_and_ground_state": ["The learned potential PET-MAD, first guess at the structure, which DFT may not use (12 atoms): 14 s on 4 vCPUs (Intel Xeon).", "r²SCAN single point, 3 runs (12 atoms): from 15 s (24 k-points) to 62 s (36 k-points, spin-polarised) on 4 vCPUs (Intel Xeon), summing to 2.1 min.", "r²SCAN relaxation (12 atoms, 36 k-points, 8 steps): 88 s on 4 vCPUs (Intel Xeon).", "r²SCAN single point with band energies (12 atoms, 36 k-points, bands at 97 k-points): 6 s on 16 vCPUs (AMD EPYC).", "r²SCAN single point with band energies (12 atoms, 36 k-points, bands at 10 k-points): 12 s on 4 vCPUs (Intel Xeon).", "r²SCAN+SOC single point with band energies (12 atoms, 24 k-points, bands at 10 k-points): 39 s on 16 vCPUs (Intel Xeon).", "Together these used 28 vCPU-minutes."]}}